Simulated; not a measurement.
{"formula": "HfPd5Al", "space_group": "P4/mmm", "property": "orbital make-up of the electronic states", "method": {"name": "r²SCAN, with Löwdin's projections of the states", "program": "our DFT code", "known_error": "In our tests on 61 crystals, our DFT code and VASP agreed within 0.05 eV on a centre and 1 point on a share nine times in ten, but another choice of orbitals often changes a share by 10 to 60% of itself, and typically moves a centre by 0.1 eV, or by 0.3 for an early metal's d and 0.7 for a metal's p."}, "notes": ["Our DFT code projects the states on free atoms' orbitals, made orthogonal by Löwdin's method, and our own script averages over energy, so counts and shares are approximate.", "A shell's centre is the mean energy of the middle 80% of its filled states, over all its element's atoms, and its marks are the means around their 10% and 90% points. Its count includes its share of the bonds, so a formally empty shell has one too.", "Energies are from the Fermi level, and states are counted down to −12 eV, or −17 for Hf 5d and Al 3p. A shell may have gaps between its marks, so its centre is a mean and needn't be a level. Weight in a distant band can pull a mark far out, and the centre too.", "Densities of states are of both spins, and are converged to about 5%, except beside narrow peaks and in dips. Those at the Fermi level are averaged over about 0.1 eV, so beside a steep edge they take in its tail.", "The rest of the states lies in shells that aren't named, such as most elements' outer s, or in no orbital, as between the atoms. Most metals' empty p shells aren't projected on, so their neighbours' counts and shares take in part of that weight.", "These states are calculated without spin–orbit coupling, which would split Hf 5d."], "structure": {"cell": {"a": 4.013, "c": 6.911}, "sites": [["Hf", "1a", 0, 0, 0], ["Pd", "1c", 0.5, 0.5, 0], ["Pd", "4i", 0, 0.5, 0.2839], ["Al", "1d", 0.5, 0.5, 0.5]], "relaxed_in": "r²SCAN", "starting_structure": "a calculated one from the Alexandria database"}, "values": {"filled_shells": {"Hf 5d": {"electrons_per_atom": 2.7, "centre_eV": -3.06, "lower_mark_eV": -5.0, "upper_mark_eV": -0.6}, "Pd 4d": {"electrons_per_atom": 9.3, "centre_eV": -3.13, "lower_mark_eV": -4.9, "upper_mark_eV": -1.4}, "Al 3p": {"electrons_per_atom": 2.1, "centre_eV": -3.11, "lower_mark_eV": -5.5, "upper_mark_eV": -0.6}}, "states_at_the_fermi_level_per_eV_per_atom": 0.17, "mean_states_per_eV_per_atom_in_ranges_from_the_fermi_level": {"−1.5 to 0 eV": 0.68, "−0.3 to 0 eV": 0.2, "0 to 0.3 eV": 0.17, "0 to 1.5 eV": 0.16}, "shares_at_the_fermi_level_percent": {"Hf 5d": 24, "Pd 4d": 22, "Al 3p": 16, "the rest": 37}, "states_at_the_fermi_level_per_eV_per_atom_of_its_element": {"Hf 5d": 0.29, "Pd 4d": 0.054, "Al 3p": 0.2}}, "ground_state": {"method": "r²SCAN", "program": "our DFT code", "energy_above_hull_meV_per_atom": 43, "magnetic_order": "none"}, "notes_on_the_results": {"notes": ["Within 1.5 eV of the Fermi level the density of states, per eV and atom and averaged over about 0.1 eV, is highest (1.17) at −1.00 eV. Within 1.5 eV of the Fermi level it is lowest (0.070) at +0.80 eV."]}, "run_times": {"this_property": ["Our DFT code, r²SCAN single point with density of states (7 atoms, 405 k-points, 2,560-point k-mesh for the density of states): 36 s on 4 vCPUs (AMD EPYC)."]}}